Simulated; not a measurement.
{"formula": "Sc6Zn3Al", "space_group": "P2_1/m", "property": "plasma frequency and Fermi velocity", "method": {"name": "r²SCAN", "program": "The DFT code and BoltzTraP2 26.3.1", "known_error": "In our tests on 28 metals, its plasma frequencies missed the measured ones by 13% in the median and were mostly too high, most of all in the magnets Fe and FeSn, at 1.7 and 2.6 times the measured."}, "notes": ["BoltzTraP2 interpolated the bands from 1080 irreducible k-points. The sums over the Fermi surface are at 300 K, without spin–orbit coupling. The plasma frequency is Drude's, unscreened. All electrons are taken to have one mean free path λ, which isn't calculated. Correlations that make electrons heavier are left out."], "values": {"plasma_frequency_eV": 1.65, "rms_fermi_velocity_1e5_m_per_s": 1.7, "resistivity_times_mean_free_path_1e-16_ohm_m2": 33.6, "lowest_plasma_frequency_eV": 1.54, "highest_plasma_frequency_eV": 1.7, "resistivity_times_mean_free_path_along_best_axis_1e-16_ohm_m2": 31.4, "resistivity_times_mean_free_path_along_worst_axis_1e-16_ohm_m2": 37.6}, "structure": {"cell": {"a": 8.471, "b": 4.708, "c": 10.407, "beta": 106.41}, "sites": [["Sc", "2e", 0.0337, 0.25, 0.4063], ["Sc", "2e", 0.249, 0.25, 0.9993], ["Sc", "2e", 0.3723, 0.25, 0.3263], ["Sc", "2e", 0.3854, 0.25, 0.6135], ["Sc", "2e", 0.6688, 0.25, 0.1888], ["Sc", "2e", 0.8526, 0.25, 0.8228], ["Zn", "2e", 0.1197, 0.25, 0.7186], ["Zn", "2e", 0.7257, 0.25, 0.5299], ["Zn", "2e", 0.9718, 0.25, 0.1208], ["Al", "2e", 0.546, 0.25, 0.8903]], "relaxed_in": "r²SCAN", "starting_structure": "a calculated one from the Alexandria database"}, "ground_state": {"method": "r²SCAN", "program": "dft", "energy_above_hull_meV_per_atom": 54, "magnetic_order": "none"}, "notes_on_the_results": {"notes": ["The plasma frequency is 1.54 eV along [101] and 1.70 across that direction, with a root mean square of 1.65. On their own k-mesh, these sums have 0.72 states per eV and atom at the Fermi level.", "The resistivity times λ is 31.4 × 10⁻¹⁶ Ω m² along b, 32.3 at 12° from [10−1] and 37.6 along [101], with a harmonic mean of 33.6."]}, "run_times": {"this_property": ["r²SCAN single point with band energies, 7 runs (20 atoms, 120 k-points): from 25 s (bands at 155 k-points) to 2.5 min (bands at 1,080 k-points) on 16 vCPUs, summing to 8.3 min.", "BoltzTraP2, band interpolation and Boltzmann transport, 4 runs (20 atoms, 12 bands): from 3 s (63 irreducible k-points) to 6 s (1,080 irreducible k-points) on 4 vCPUs (AMD EPYC), summing to 15 s.", "Together these used 2.2 vCPU-hours."]}}